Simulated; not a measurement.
{"step": "Al(dmap)(CH3)2* → Al(dmap)(CH3)* + CH3*", "abbreviations": {"dmap": "1-dimethylamino-2-propoxide, C5H12NO"}, "face": "Ni(111)", "about": "Part of a network of reactions for the thermal atomic layer deposition of Ni on itself. The slab was cut from the crystal at rev-vdW-DF2's lattice (a = 3.497 Å), and is 6.1 Å thick, with its lowest 50% of atoms held. It's a magnet in rev-vdW-DF2, with up to 0.7 μB on an atom, and the learned potentials that proposed its structures take no spin. In rev-vdW-DF2's tests of this slab with Cl, CO and an adatom, a finer k-mesh than the energies' moved an energy of adsorption by up to 0.01 eV (0.8%), a wider cell (where the site was the same) by 0.007 eV (0.4%), and more held layers by 0.01 eV (0.6%), where the percentages are of those energies' mean size. r²SCAN+rVV10 makes the clean slab a stronger magnet than rev-vdW-DF2 does (0.81 μB an atom against 0.65), and can stand apart on it: counted from CH₄ and H₂, it puts a C atom 0.48 eV higher, against at most 0.13 on the pure metals without spin.", "method": "Plane-wave PAW DFT in our DFT code. rev-vdW-DF2 made the structures and vibrations, from starts that learned potentials proposed, and r²SCAN+rVV10, optB88-vdW and RPBE are single points on those structures. optB88-vdW is close kin to rev-vdW-DF2, so their agreement shows little, and RPBE has no dispersion, so it binds large fragments too weakly. A star marks what is adsorbed. Each fragment is alone in its cell on a clean face, where a film that grows is crowded and rough. Energies are electronic, with no zero-point energy unless they say so. The slab is Ni100, with its lowest 50 atoms held, in a cell of 1.32 nm² by 25 Å, with a dipole correction. Its k-mesh is 2×2 shifted for structures and 2×2 shifted for energies, which are extrapolated from a Gaussian smearing of 0.2 eV. Each energy had a search for lower electronic states. rev-vdW-DF2's also tested for a magnet, and the other methods have spin only where it found one. Wavenumbers are with the slab held still, so by the reduced mass the stretch of a bond to one of its atoms is too low, by up to about half where that atom is much the lighter. Reactants and products are each at their lowest found, and apart, from runs that aren't among those timed here. Free molecules and solids were relaxed in rev-vdW-DF2 too, in cells and meshes of their own, and each method has one cutoff for them and the slab. Atoms count as bonded within 1.22 times the sum of their covalent radii plus 0.1 Å, and hollows of different stacking aren't told apart.", "search": "The learned potential PET-MAD began 18 scans and 40 guesses with the bonds half made, and refined the lowest, which it also tried at 24 other places. Another learned potential climbed from 32 copies of the lowest tops. DFT tried 2 of the lowest paths, and a lower one may exist. Moves between sites and conformers are taken to be faster than the step. One calculator jumped between all these structures, which is the likely cause of any warning on its trajectory's energy.", "known_errors": ["Against 15 barriers of small molecules on Ru, Rh, Ir and NiAl, derived from measurements (three are those of functionals that match molecular beams, one of them RPBE), the mean absolute error was 0.41 eV (46% of the mean size) in rev-vdW-DF2, 0.50 (55%) in r²SCAN+rVV10, 0.35 (39%) in optB88-vdW and 0.16 (18%) in RPBE. On average rev-vdW-DF2 put the 7 from the gas 0.56 eV (77%) too low, the 5 splittings on the surface 0.29 eV (31%) too low and the 3 recombinations 0.28 eV (22%) too high. In rev-vdW-DF2, 29 differences between them of over 0.2 eV (0.87 on average) were 58% off, and 86% had the right sign. So rev-vdW-DF2 missed our pass mark (0.2 eV and 25%, with differences under 50% off and 85% right in sign). RPBE met it. Trends between faces are barely tested. No measured case had a halogen, a precursor or a large ligand, or was on Mo or a silicide.", "In all 26 whole reactions that were checked against tabulated enthalpies (of metal halides, carbonyls and RuO₄), all four methods put the way from the gaseous precursor to the film too far uphill, by a mean 1.6 to 1.9 eV a molecule (47% to 57% of the mean size). Their spread doesn't show this error, and how it's shared among the steps is unknown.", "A random 162 steps were searched again on PET-MAD alone, about three times as hard and from another seed. In rev-vdW-DF2 its top was over 0.1 eV lower (about 14% of a typical barrier) in 24, and that much higher in 11. Only 10 of the lower ones were converged saddles that lead to the products, and those were at most 0.5 eV lower.", "As a test of the program alone, VASP made r²SCAN+rVV10 single points on the same structures for 1099 steps of smaller fragments without spin. Its barriers differed from our DFT code's by a mean 0.004 eV (0.6% of their mean size), and by at most 0.03."], "outcome": "On the lowest proposed path DFT couldn't converge this step's saddle, so the barrier is only an estimate, which may be too high or too low. The top is no stationary point: DFT relaxed it with its reacting coordinates held where PET-MAD's path was highest, and with springs on any other bond within the adsorbate that was about to part. Its distances from the slab were held too, as a first relaxation slid away from that point or was otherwise unsound. ", "in_rev-vdW-DF2": {"apart": {"Al(dmap)(CH3)2*": "Al to 3 Ni; C to 1 Ni; O to 1 Ni; N to 1 Ni", "Al(dmap)(CH3)*": "Al to 3 Ni; O to 1 Ni", "CH3*": "C to 3 Ni"}, "at_the_top": {"bonds_to_the_slab_Å": {"Al1–Ni(s)": [2.2, 2.35, 2.61, 2.9], "C2–Ni(s)": [2.03, 2.08], "H4–Ni(s)": [1.67], "C6–Ni(s)": [1.96], "O16–Ni(s)": [2.12]}, "own_bonds_Å": {"Al1–C2": 2.42, "C2–H4": 1.18, "C10–C14": 1.51, "Al1–O16": 1.8, "C14–O16": 1.43, "C14–C17": 1.53, "Al1–N20": 2.04, "C17–N20": 1.51, "N20–C21": 1.48, "N20–C25": 1.49}, "bader_charge_e": 0.54, "bader_charges_e": {"Al1": 2.11, "C2": -0.44, "C6": -0.23, "C10": 0.01, "C14": 0.48, "O16": -1.25, "C17": 0.26, "N20": -1.13, "C21": 0.3, "C25": 0.25}, "work_function_eV": {"clean": 5.34, "with_it": 3.28}, "d_band_centre_of_the_bonded_atoms_when_clean_eV": -1.46, "moment_of_the_cell_μB": {"clean": 64.57, "with_it": 62.46}, "largest_move_of_a_slab_atom_Å": 0.24, "wavenumbers_cm-1": "135i 57 65 82 102 113 128 134 141 163 189 207 227 241 254 260 271 292 307 314 383 401 416 433 436 491 502 552 624 630 650 681 786 811 851 904 915 950 991 1051 1070 1082 1108 1158 1162 1173 1212 1250 1256 1282 1308 1325 1341 1341 1356 1389 1396 1414 1417 1421 1425 1427 1441 1449 1459 1495 2106 2699 2774 2839 2907 2911 2914 2917 2933 2938 2976 2991 2992 2998 3006 3011 3018 3057"}}, "notes": ["Whatever has over nine atoms other than H is in a wider cell than the rest. Each energy is taken against its own cell's clean slab.", "In RPBE the reactant lies above the free molecule at this structure, so that method's rates here mean little.", "No barrier was sought between the gas and its adsorbed state."], "run_times": ["a search for a fragment's poses with the learned potential PET-MAD (128 atoms): 1,281 s on 16 vCPUs (Intel Xeon).", "a search for a step's saddles with the learned potential PET-MAD (128 atoms): 2,724 s on 16 vCPUs (AMD EPYC).", "rev-vdW-DF2 search for a saddle and its ends in our DFT code, with the learned potential PET-MAD choosing the steps, 2 runs (128 atoms): 12,366 to 19,120 s each on 16 vCPUs (AMD EPYC, Intel Xeon).", "rev-vdW-DF2 relaxation of a slab in our DFT code (100 atoms): 535 s on 16 vCPUs (Intel Xeon).", "rev-vdW-DF2 single point on a slab in our DFT code, with a search for lower electronic states, 3 runs (100 to 128 atoms): 339 to 818 s each on 16 vCPUs (AMD EPYC, Intel Xeon).", "r²SCAN+rVV10 single point on a slab in our DFT code, with a search for lower electronic states, 2 runs (100 to 128 atoms): 732 to 996 s each on 16 vCPUs (AMD EPYC, Intel Xeon).", "optB88-vdW single point on a slab in our DFT code, with a search for lower electronic states, 2 runs (100 to 128 atoms): 378 to 526 s each on 16 vCPUs (AMD EPYC, Intel Xeon).", "RPBE single point on a slab in our DFT code, with a search for lower electronic states, 2 runs (100 to 128 atoms): 389 to 475 s each on 16 vCPUs (Intel Xeon).", "searches for saddles and their ends with a learned potential, and not DFT (128 atoms): 49 s on one shared H100.", "rev-vdW-DF2 relaxation of a held top in our DFT code, with the learned potential PET-MAD choosing the steps (128 atoms): 314 s on 16 vCPUs (Intel Xeon).", "rev-vdW-DF2 force constants of an adsorbate by finite differences in our DFT code, 5 runs (128 atoms): 1,437 to 1,951 s each on 16 vCPUs (AMD EPYC)."]}